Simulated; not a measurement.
{"formula": "PtO2", "space_group": "R-3m", "property": "band gap", "method": {"name": "HSE06, without phonons or spin–orbit coupling, but for the values that name the coupling", "program": "dft", "known_error": "We have no test on such crystals, and in our tests on nine compounds of Pd, Pt or Ir without moments, none an oxide, fluoride or chloride, HSE06 missed the measured gap by 0.3 eV on average, either way."}, "notes": ["If this gap lies between the filled and the empty d levels of Pt, excitations within that shell can absorb light far below it.", "HSE06's band edges were sought on its k-mesh, at points where the ground state's bands lie at or near their edges, and where its own levels pointed to a narrower gap. So a place that symmetry doesn't fix is usually taken from those bands, and is only rough.", "The change that spin–orbit coupling makes to the gap is from HSE06 made self-consistent with it.", "Coordinates of k are in the reciprocal axes of the conventional cell."], "values": {"band_gap_eV": 3.05, "gap_type": "indirect", "valence_top_at": "near k = (0, 0.1, 0.01)", "conduction_bottom_at": "near k = (0.34, 0, 0.03)", "least_direct_gap_eV": 3.64, "least_direct_gap_at": "near k = (0, 0.27, 0.17)", "band_gap_with_spin_orbit_eV": 3.1, "least_direct_gap_with_spin_orbit_eV": 3.58}, "measured": ["Measured on PtO2 (P-3m1): band gap 1.8 eV (nanostructure, quoted from Jin et al.).", "Measured on PtO2 (P-3m1): band gap 1.3 eV (film, optical)."], "structure": {"cell": {"a": 3.118, "c": 24.758}, "sites": [["Pt", "3a", 0, 0, 0], ["Pt", "3b", 0, 0, 0.5], ["O", "6c", 0, 0, 0.1291], ["O", "6c", 0, 0, 0.2955]], "relaxed_in": "r²SCAN+rVV10", "starting_structure": "a calculated one from the Alexandria database"}, "ground_state": {"method": "r²SCAN+rVV10", "program": "dft", "energy_above_hull_meV_per_atom": 74, "band_gap_eV": 1.68, "band_gap_with_spin_orbit_eV": 1.7, "magnetic_order": "none"}, "notes_on_the_results": {"notes": ["The remaining notes are on the crystal's structure and ground state.", "The crystal lies 74 meV per atom above another structure of this formula, a measured one (COD 1530633) in space group Pnnm."]}, "run_times": {"this_property": ["HSE06 single point with band energies, 2 runs (6 atoms): 5 s (64 k-points, bands at 3 k-points) and 11 s (169 k-points, bands at 8 k-points) on 16 vCPUs.", "HSE06+SOC single point with band energies (6 atoms, 64 k-points, bands at 3 k-points): 37 s on 16 vCPUs (AMD EPYC).", "Together these used 14 vCPU-minutes."]}}